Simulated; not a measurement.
{"formula": "SrPd2Bi2", "space_group": "P2_1/m", "property": "electric field gradients and quadrupole couplings", "method": {"name": "r²SCAN+rVV10", "program": "our DFT code", "known_error": "In our tests on 74 crystals, 83 quadrupole couplings of various elements lay typically 10% from the measured ones, and within 25% four times in five, though small ones can be far off."}, "notes": ["The gradients are for atoms at rest. Vzz is the tensor's principal value of largest size. A coupling is the size of eQVzz/h, for the isotope's tabulated quadrupole moment Q (Stone, IAEA, INDC(NDS)-0833, 2021, and for Bi arXiv:2503.19488). A site's number counts its element's sites in the structure's order. The gradients are calculated with harder PAW data than usual, which can change the gradients at elements other than Bi by about a tenth.", "Spin–orbit coupling is left out, which can move the gradients at and beside Bi. In our tests it moved some heavy elements' by next to nothing, and Bi's in Bi₂Se₃ by over half."], "caution": "Some of these results are doubtful; see the notes after them.", "values": {"sites": {"Sr": {"Vzz_1e21_V_per_m2": 1.75, "asymmetry": 0.59, "isotope": "87Sr", "quadrupole_coupling_size_MHz": 12.9, "highest_NQR_line_MHz": 2.09}, "Pd1": {"Vzz_1e21_V_per_m2": 0.56, "asymmetry": 0.95, "isotope": "105Pd", "quadrupole_coupling_size_MHz": 8.95, "highest_NQR_line_MHz": 2.39}, "Pd2": {"Vzz_1e21_V_per_m2": -2.86, "asymmetry": 0.76, "isotope": "105Pd", "quadrupole_coupling_size_MHz": 45.7, "highest_NQR_line_MHz": 12.6}, "Bi1": {"Vzz_1e21_V_per_m2": 14.0, "asymmetry": 0.55, "Vzz_axis": "at 28° to its shortest bond (to Pd)", "isotope": "209Bi", "quadrupole_coupling_size_MHz": 143, "highest_NQR_line_MHz": 23.3}, "Bi2": {"Vzz_1e21_V_per_m2": -37.4, "asymmetry": 0.32, "Vzz_axis": "at 57° to its shortest bond (to Pd)", "isotope": "209Bi", "quadrupole_coupling_size_MHz": 381, "highest_NQR_line_MHz": 63.0}}}, "structure": {"cell": {"a": 4.898, "b": 4.765, "c": 10.77, "beta": 91.87}, "sites": [["Sr", "2e", 0.2387, 0.25, 0.238], ["Pd", "2e", 0.2538, 0.25, 0.6292], ["Pd", "2e", 0.8103, 0.25, 0.0001], ["Bi", "2e", 0.2924, 0.25, 0.8795], ["Bi", "2e", 0.7484, 0.25, 0.5041]], "relaxed_in": "r²SCAN+rVV10", "starting_structure": "a calculated one from the Materials Project"}, "ground_state": {"method": "r²SCAN+rVV10", "program": "our DFT code", "energy_above_hull_meV_per_atom": 0, "magnetic_order": "none"}, "notes_on_the_results": {"notes": ["By Löwdin's projections, Bi1's p orbital along the axis of Vzz holds 1.12 electrons, and the two across it 1.18 each on average; Bi2's p orbital along the axis of Vzz holds 1.25 electrons, and the two across it 1.03 each on average. These counts move charge from anions to cations, so they compare only between sites with like neighbours, and to about 0.03 electron. In our tests such counts followed large changes of a gradient, but not always those of about 10%.", "The gradient at Pd1 and Pd2 is what is left of large parts that cancel. In our repeats of gradients over 0.3 × 10²¹ V/m² that passed our other checks, our DFT code's and VASP's sizes differed by over a quarter at 3 of 36 sites of Pd and 12 of 55 of Pt.", "At Sr, Pd1 and Pd2, a coarser mesh of k-points may change the gradient by up to a quarter, or by 0.04 × 10²¹ V/m² where it is small.", "Where the asymmetry is near 1, Vzz's sign and axis say little."]}, "run_times": {"this_property": ["Our DFT code, r²SCAN+rVV10 single point with electric field gradients, 2 runs (10 atoms, 800 eV cutoff): 58 s (770 k-points) and 1.9 min (1,584 k-points) on 16 vCPUs (AMD EPYC).", "Our DFT code, r²SCAN+rVV10 single point (10 atoms, 360 k-points): 16 s on 16 vCPUs (AMD EPYC).", "Together these used 51 vCPU-minutes."]}}